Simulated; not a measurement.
{"formula": "Ti4CN3", "space_group": "R-3m", "property": "surface energy and work function", "of": {"face": "(0 1 -1 5)", "terminations": ["N, with Ti at 0.31 Å, N at 0.61 Å, Ti at 0.89 Å and C at 1.19 Å beneath it as cut", "Ti, with N at 0.30 Å, Ti at 0.58 Å and C at 0.88 Å beneath it as cut"]}, "method": {"name": "r²SCAN on a slab", "program": "dft", "known_error": "In our r²SCAN tests, work functions were 0.2 eV too low on average and up to 0.7 (37 faces of 16 crystals), and five elements' mean surface energies within 21% of measurement; compounds' are untested."}, "notes": ["The surface stress is rough: in our test on one face of a metal, it went from 0.8 to 1.9 N/m with the mesh and the thickness.", "The cut breaks 46.4 Ti–Ti (2.98 to 3.04 Å), 21.6 Ti–N (2.12 to 2.15 Å) and 6.2 Ti–C (2.12 Å) bonds per nm², for the two new faces together.", "The slab's two sides differ, so its energy and stress are their means, and any pair of numbers is in the order of the terminations.", "The slab is bare and stoichiometric. A learned potential (PET-OMat) chose its cut and starting positions, from which r²SCAN relaxed it, with its middle held. A reconstruction may have been missed, and no other thickness was tried."], "values": {"mean_surface_energy_J_per_m2": 2.11, "work_function_eV": [3.8, 3.27], "mean_tensile_surface_stress_averaged_over_directions_N_per_m": 2.0, "outer_atoms_move_out_from_slab_middle_A": [{"N": -0.17}, {"Ti": -0.2}]}, "structure": {"cell": {"a": 3.008, "c": 29.523}, "sites": [["Ti", "6c", 0, 0, 0.1257], ["Ti", "6c", 0, 0, 0.3748], ["C", "3a", 0, 0, 0], ["N", "3b", 0, 0, 0.5], ["N", "6c", 0, 0, 0.2488]], "relaxed_in": "r²SCAN", "starting_structure": "a calculated one from the Materials Project", "slab": {"atoms": 40, "thickness_A": 11.9, "surface_cell": {"a": 3.01, "b": 10.86, "gamma": 82.0}}}, "ground_state": {"method": "r²SCAN", "program": "dft", "energy_above_hull_meV_per_atom": 11, "magnetic_order": "none"}, "notes_on_the_results": {"notes": ["Another cut of this face gives 2.1 J/m², as the mean of its two sides.", "Another cut of this face gives 1.99 J/m²."]}, "run_times": {"this_property": ["The learned potential PET-OMat, first guess at the structure, which DFT may not use (8 atoms): 15 s on 4 vCPUs (Intel Xeon).", "The learned potential PET-OMat, screening and relaxations of candidate slabs, 3 runs (at most 112 atoms): from 31 s (1 face) to 2.8 min (13 faces) on 16 vCPUs (AMD EPYC), summing to 4.1 min.", "r²SCAN relaxation in a fixed cell (40 atoms, 36 k-points, cell with vacuum, 7 steps): 47 s on 16 vCPUs (Intel Xeon).", "r²SCAN single point, 2 runs: 64 s (40 atoms, 90 k-points, cell with vacuum) and 98 s (8 atoms, 2,790 k-points) on 4 vCPUs.", "r²SCAN relaxation in a fixed cell, 4 runs (cell with vacuum): from 75 s (32 atoms, 84 k-points, 5 steps) to 3.0 min (80 atoms, 24 k-points, 6 steps) on 16 vCPUs (AMD EPYC), summing to 7.4 min.", "r²SCAN single point, 6 runs: from 37 s (16 atoms, 1,260 k-points) to 2.7 min (80 atoms, 45 k-points, cell with vacuum) on 16 vCPUs (AMD EPYC), summing to 8.6 min.", "r²SCAN single point (8 atoms, 2,520 k-points): 56 s on 4 vCPUs (AMD EPYC).", "Together these used 5.8 vCPU-hours.", "These runs were for 5 cuts of its faces together."]}}